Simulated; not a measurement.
{"formula": "Al2Te5", "space_group": "Cmc2_1", "property": "piezoelectric response", "method": {"name": "r²SCAN+rVV10, from the Berry phases and stresses of strained cells, the Born charges and the vibrations at Γ, at 0 K, with the response to a field in r²SCAN", "program": "dft", "known_error": "In our tests of r²SCAN on three crystals like wurtzite, d₃₃ was 2 to 20% from the measured one, and a soft crystal's coefficients, or those whose electrons' and atoms' parts largely cancel, can be much further off."}, "notes": ["The coefficients are the independent ones of one domain, in Voigt's notation, with x along a and y in the plane of a and b. e is for a held strain, and d for a free crystal. Both change sign in the inverted crystal.", "The values leave out spin–orbit coupling.", "The remaining notes are on the crystal's structure and ground state.", "The gap in r²SCAN+rVV10 is typically 20 to 30% too narrow, by our tests.", "With spin–orbit coupling a gap in r²SCAN+rVV10 is usually too narrow, so it needn't be nearer the real one than the gap without."], "caution": "Some of these results are doubtful; see the notes after them.", "values": {"largest_longitudinal_e_C_per_m2": 0.8, "largest_longitudinal_d_pC_per_N": 57.9, "largest_shear_d_pC_per_N": 148, "size_of_hydrostatic_d_pC_per_N": 3.0, "largest_longitudinal_g_mV_m_per_N": 133, "largest_thickness_coupling_k2_percent": 4.5, "largest_shear_thickness_coupling_k2_percent": 18.8, "largest_clamped_film_e31f_C_per_m2": 1.09, "largest_harvesting_figure_GPa": 3.1, "e_C_per_m2": {"e15": 1.0, "e24": 0.06, "e31": 0.04, "e32": 0.0, "e33": 0.09}, "d_pC_per_N": {"d15": 148, "d24": 6.9, "d31": 0.2, "d32": -1.2, "d33": 4.0}, "elastic_constants_GPa": {"C11": 68.0, "C12": 13.6, "C13": 9.3, "C22": 31.3, "C23": 8.0, "C33": 24.7, "C44": 9.1, "C55": 6.7, "C66": 17.1}}, "structure": {"cell": {"a": 4.163, "b": 16.017, "c": 13.818}, "sites": [["Al", "4a", 0, 0.002, 0], ["Al", "4a", 0, 0.3867, 0.3529], ["Te", "4a", 0, 0.0153, 0.8073], ["Te", "4a", 0, 0.146, 0.5717], ["Te", "4a", 0, 0.2406, 0.2747], ["Te", "4a", 0, 0.307, 0.9225], ["Te", "4a", 0, 0.4003, 0.5465]], "relaxed_in": "r²SCAN+rVV10", "starting_structure": "a guess, made by putting other elements into another crystal's structure, and relaxing or resizing it with learned potentials"}, "ground_state": {"method": "r²SCAN+rVV10", "program": "dft", "energy_above_hull_meV_per_atom": 0, "magnetic_order": "none"}, "notes_on_the_results": {"notes": ["The longitudinal e is largest in size along (x, y, z) = (0.81, 0.00, 0.59), at +0.80 C/m². Of that, +0.09 comes from the electrons with the atoms held, and +0.71 from the atoms' shifts, to which the vibration at 57 cm⁻¹ (100% Te, by kinetic energy) gives +0.80.", "A plate's most nearly longitudinal thickness vibration has a coupling k² of up to 4.5%, with the plate's normal along (x, y, z) = (0.52, 0.00, 0.85). Along it, the static permittivity with the cell held is 26.8, and the stiffness against stretching is 27 GPa. A shear thickness vibration's k² is up to 18.8%, with the normal along a. Its motion is along (x, y, z) = (0.00, 0.00, 1.00), with an e of 1.00 C/m² in size and a stiffness at zero field of 6.7 GPa. The static permittivity along that normal is 71.7.", "In a film that its substrate holds in the plane, the transverse coefficient e₃₁,f, which is the charge on its faces for a stretch in the plane, is up to 1.09 C/m² in size, with the film's normal along (x, y, z) = (0.81, 0.00, 0.58). With that normal, e₃₁,f is −1.09 C/m² for a stretch along (x, y, z) = (−0.58, 0.00, 0.81), against −0.27 for one across that. Of the −1.09, −0.10 comes from the electrons with the atoms held, and −0.99 from the atoms' shifts, to which the vibration at 57 cm⁻¹ (100% Te, by kinetic energy) gives −1.16. The harvesting figure e₃₁,f²/ε is up to 3.1 GPa, with the normal along (x, y, z) = (0.57, 0.00, 0.82), where e₃₁,f is 0.92 C/m² in size and the film's relative permittivity is 31.6.", "In size, the largest longitudinal d is 57.9 pC/N, along (x, y, z) = (0.81, 0.00, 0.58). The largest voltage coefficient g of a plate with electrodes on its faces, which is d over the free crystal's permittivity, both along its normal, is 133 mV m/N, along (x, y, z) = (0.55, 0.00, 0.83). The largest shear coefficient of any cut is 148 pC/N in size, with the field along a, and the shear in a plane that contains the field. The hydrostatic coefficient, which is the polarisation that an equal pressure on all sides gives, is 3.0 pC/N in size. For a field along the polar axis, in whichever sense gives the larger result, the least of the three principal strain coefficients is −1.2 pC/N.", "A run warned that its k-mesh is coarse for the Berry phase, since the states at two neighbouring points overlap by only 0.79. So e and the figures that follow from it may be off, by an amount that we haven't tested.", "The lowest vibration at Γ, at 18 cm⁻¹, is too near zero to tell whether the crystal would distort."]}, "run_times": {"this_property": ["r²SCAN+rVV10 finite-difference Γ-point phonons with their ground state (14 atoms, 81 k-points): 4.7 min on 16 vCPUs (Intel Xeon).", "r²SCAN DFPT permittivity and Born charges with their ground state (14 atoms, 81 k-points, 300-point k-mesh for the density and further k-points of its own for the field's response): 11 min on 16 vCPUs (Intel Xeon).", "r²SCAN+rVV10 single point with Berry-phase polarisation, 7 runs (14 atoms, 192 k-points): 15 to 42 s each on 16 vCPUs, summing to 2.6 min.", "Together these used 5.0 vCPU-hours."]}}